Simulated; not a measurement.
{"formula": "LaAgAl3", "space_group": "I-4m2", "property": "electric field gradients and quadrupole couplings", "method": {"name": "r²SCAN", "program": "dft", "known_error": "In our tests on 74 crystals, 83 quadrupole couplings of various elements lay typically 10% from the measured ones, and within 25% four times in five, though small ones can be far off."}, "notes": ["The gradients are for atoms at rest. Vzz is the tensor's principal value of largest size. A coupling is the size of eQVzz/h, for the isotope's tabulated quadrupole moment Q (Stone, IAEA, INDC(NDS)-0833, 2021). A site's number counts its element's sites in the structure's order."], "caution": "Some of these results are doubtful; see the notes after them.", "values": {"sites": {"La": {"Vzz_1e21_V_per_m2": 4.61, "asymmetry": 0.0, "isotope": "139La", "quadrupole_coupling_size_MHz": 22.9, "highest_NQR_line_MHz": 4.92}, "Ag": {"Vzz_1e21_V_per_m2": -5.64, "asymmetry": 0.0}, "Al1": {"Vzz_1e21_V_per_m2": -1.65, "asymmetry": 0.0, "Vzz_axis": "along c", "isotope": "27Al", "quadrupole_coupling_size_MHz": 5.84, "highest_NQR_line_MHz": 1.75}, "Al2": {"Vzz_1e21_V_per_m2": -0.07, "asymmetry": 0.95, "Vzz_axis": "along c (towards a neighbouring Al)", "isotope": "27Al", "quadrupole_coupling_size_MHz": 0.238, "highest_NQR_line_MHz": 0.064}}}, "structure": {"cell": {"a": 4.349, "c": 11.179}, "sites": [["La", "2a", 0, 0, 0], ["Ag", "2c", 0, 0.5, 0.25], ["Al", "2d", 0, 0.5, 0.75], ["Al", "4e", 0, 0, 0.3847]], "relaxed_in": "r²SCAN", "starting_structure": "a guess, made by putting other elements into another crystal's structure, and relaxing or resizing it with learned potentials"}, "ground_state": {"method": "r²SCAN", "program": "dft", "energy_above_hull_meV_per_atom": 22, "magnetic_order": "none"}, "notes_on_the_results": {"notes": ["At Al2, a coarser mesh of k-points changes the gradient by 9%.", "By Löwdin's projections, Al1's p orbital along the axis of Vzz holds 0.81 electrons, and the two across it 0.76 each on average; Al2's p orbital along the axis of Vzz holds 0.78 electrons, and the two across it 0.82 each on average. These counts move charge from anions to cations, so they compare only between sites with like neighbours, and to about 0.03 electron. In our tests an imbalance of under 0.2 electron followed the gradient poorly.", "At La and Ag, a coarser mesh of k-points may change the gradient by up to a quarter, or by 0.04 × 10²¹ V/m² where it is small.", "Where the asymmetry is near 1, Vzz's sign and axis say little.", "The remaining notes are on the crystal's structure and ground state.", "The crystal lies 22 meV per atom above another structure of this formula, one built by analogy with a form of PrAgAl₃, in space group I4mm."]}, "run_times": {"this_property": ["r²SCAN single point with electric field gradients, 2 runs (5 atoms): 20 s (1,728 k-points) and 59 s (4,000 k-points) on 4 vCPUs (Intel Xeon).", "r²SCAN single point (5 atoms, 864 k-points): 16 s on 4 vCPUs (Intel Xeon).", "Together these used 6.3 vCPU-minutes."]}}